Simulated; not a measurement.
{"formula": "TiNF", "space_group": "P4/nmm", "property": "refractive index and optical absorption", "method": {"name": "r²SCAN by independent particles, moved to HSE06's gap, without excitons, local fields, phonons or spin–orbit coupling", "program": "our DFT code", "known_error": "In our tests on 54 crystals with direct gaps over 1.2 eV, it missed the refractive index measured below the gap by 3% on average, while Abbe numbers were about a quarter too high, and absorption near the edge was often only half the measured."}, "notes": ["The onsets share the error of HSE06's gap. We have no test on such crystals, and in our tests on other compounds of early transition metals HSE06 was usually wider than the measured gap, mostly an edge of absorption, by 0.4 to 1.0 eV."], "caution": "The crystal's structure or ground state is in some doubt; see the notes after the results.", "values": {"refractive_index_at_long_wavelengths": 2.63, "electronic_permittivity": 6.92, "refractive_index_at_589_nm": 3.15, "refractive_index_at_589_nm_by_polarisation": {"across c": 3.54, "along c": 2.14}, "birefringence_at_long_wavelengths": 0.788, "birefringence_at_589_nm": 1.403, "abbe_number": null, "onset_of_direct_absorption_at_1_per_μm_eV": 2.24, "onset_above_band_gap_eV": 0.72, "onset_of_direct_absorption_at_10_per_μm_eV": 2.31, "direct_absorption_at_589_nm_per_μm": 0, "efficiency_of_an_ideal_solar_cell_0.5_μm_thick_by_direct_absorption_percent": 10.8}, "structure": {"origin_choice": 2, "cell": {"a": 3.772, "c": 4.925}, "sites": [["Ti", "2c", 0.25, 0.25, 0.1364], ["N", "2a", 0.75, 0.25, 0], ["F", "2c", 0.25, 0.25, 0.4988]], "relaxed_in": "r²SCAN", "starting_structure": "a guess, made by putting other elements into another crystal's structure, and relaxing or resizing it with learned potentials"}, "ground_state": {"method": "r²SCAN", "program": "our DFT code", "energy_above_hull_meV_per_atom": 31, "magnetic_order": "none"}, "notes_on_the_results": {"notes": ["Every transition is moved up by 0.71 eV, which makes the least direct gap 2.24 eV, as in HSE06. The band gap in HSE06 is 1.52 eV, and without phonons nothing is absorbed between the two.", "The transition across r²SCAN's least direct gap, at Z, is allowed: its Kane energy 2|p|²/m is 3.72 eV, as a mean over polarisations (5.6 across c and 0.00 along c). That is summed over the 2 transitions within about 0.03 eV of the lowest.", "Some polarisation reaches 1 per μm at 2.24 eV, and at 3.70 eV all of them do, a spread of 1.46 eV. By axis, it is first reached at 2.24 eV across c and 3.70 eV along c.", "Up to 9 eV, the mean ε₂, smoothed by 0.1 eV, has peaks of 5.3 at 2.5 eV, 9.0 at 4.1 eV and 8.3 at 7.9 eV.", "The mean index rises by 0.0547 from 656 to 486 nm, for an Abbe number of 39.4, which doesn't count, since the crystal absorbs at or near those wavelengths.", "Sunlight (AM1.5G) offers 28.3 mA/cm² above the band gap of 1.52 eV, of which a film 500 nm thick on a mirror, with no reflection at its front, absorbs 9.8 by direct transitions. With only the radiative loss of a perfect absorber with that gap, a film's efficiency would be 10.8%. With so indirect a gap a real film also absorbs with a phonon's help, as silicon does, and could be far more efficient.", "The remaining notes are on the crystal's structure and ground state.", "The crystal's relaxation began in space group P2_1/c with 12 atoms in the primitive cell, and ended within 0.03 Å of the higher symmetry of space group P4/nmm.", "Only estimates put some other structures of this formula higher, so one may still be lower. They rest partly on a stored DFT result in VASP's r²SCAN, shifted by a fit to the scale of our DFT code's r²SCAN, and partly on a structure that a learned potential relaxed, and DFT didn't.", "At its size, the gap in r²SCAN is typically 20 to 40% too narrow, by our tests, and can be under half the real one."]}, "run_times": {"this_property": ["Our DFT code, HSE06 single point with band energies (6 atoms, 216 k-points, bands at 2 k-points): 11 s on 16 vCPUs (AMD EPYC).", "Our DFT code, r²SCAN single point with independent-particle optics (6 atoms, 490 k-points, 245-point k-mesh for the optics, 51 bands, k·p interpolation between the k-points): 18 s on 4 vCPUs (AMD EPYC).", "Our DFT code, r²SCAN single point with independent-particle optics (6 atoms, 490 k-points, 1 k-point for the optics, 19 empty bands): 7 s on 4 vCPUs (AMD EPYC).", "Together these used 4.6 vCPU-minutes."]}}